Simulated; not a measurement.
{"formula": "Cu2O(SO4)", "space_group": "Pnnm", "property": "band gap", "method": {"name": "HSE06, without phonons or spin–orbit coupling", "program": "dft", "known_error": "In our tests on nine magnetic oxides of copper, HSE06's gap was always wider than the measured one, by 1.4 eV on average."}, "notes": ["Whether the gap is direct is judged in the zone of the magnetic cell, which is twice as large as the crystal's primitive cell and folds its bands.", "Excitations within a partly filled d shell can absorb light far below this gap.", "The remaining notes are on the crystal's structure and ground state.", "r²SCAN can choose the wrong magnetic order, or give one to a crystal that really has none."], "caution": "The crystal's structure or ground state is in some doubt; see the notes after the results.", "values": {"band_gap_eV": 2.86, "gap_type": "indirect, but nearly direct", "least_direct_gap_eV": 2.88, "sizes_of_the_largest_moments_within_atomic_spheres_μB": {"Cu": 0.69}}, "measured": ["Measured on Cu2OSO4 (monoclinic dolerophanite, C2/m): ordered moment 0.86 μB (for Cu, 1.5 K, neutron powder diffraction)."], "structure": {"cell": {"a": 8.067, "b": 8.662, "c": 5.895}, "sites": [["Cu", "4e", 0, 0, 0.2331], ["Cu", "4g", 0.3426, 0.1223, 0], ["S", "4g", 0.2838, 0.745, 0], ["O", "4g", 0.1216, 0.0885, 0], ["O", "4g", 0.3783, 0.5939, 0], ["O", "4g", 0.4097, 0.8732, 0], ["O", "8h", 0.1819, 0.7542, 0.2048]], "relaxed_in": "r²SCAN", "starting_structure": "a calculated one from the Alexandria database"}, "ground_state": {"method": "r²SCAN", "program": "dft", "energy_above_hull_meV_per_atom": 60, "band_gap_eV": 0.72, "magnetic_order": "antiferromagnetic"}, "notes_on_the_results": {"notes": ["The remaining notes are on the crystal's structure and ground state.", "Another structure of this formula, a measured one (COD 9009694) in space group C2/m, lies 42 meV per atom below the crystal.", "Against the structure on which the magnetic orders were first compared, the lowest one's relaxation shifts atoms by up to 0.11 Å."]}, "run_times": {"this_property": ["HSE06 single point with band energies (64 atoms, 6 k-points, bands at 7 k-points, spin-polarised): 76 s on 32 vCPUs (AMD EPYC)."]}}